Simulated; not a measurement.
{"formula": "CaFe4Sb12", "space_group": "Im-3", "property": "relaxed structure and ground state", "method": {"name": "rev-vdW-DF2", "program": "VASP 6.6.1", "in_general": "The crystal is relaxed with density functional theory in VASP, a plane-wave PAW code, using rev-vdW-DF2, a nonlocal van der Waals functional, with spin. DFT starts from a learned potential's guess (PET-MAD or PET-OMat) where that lies near the starting structure, and from the starting structure too where the guess goes far. A few collinear magnetic orders are tried wherever a moment survives, and the relaxation keeps the starting symmetry unless such an order lowers it. All this is at 0 K, for perfectly ordered crystals, without zero-point energy, spin–orbit coupling or a Hubbard U. VASP gives the energies, forces and stresses, and our own optimiser moves the atoms and the cell, with the stress corrected for the finite cutoff.", "caveats": ["This functional's exchange is a GGA's, which makes a magnetic insulator's gap far too narrow, or closes it. In our test rev-vdW-DF2 gave NiCl₂ 1.0 eV, where HSE06 gave 4.2."]}, "notes": ["This functional's exchange is a GGA's, which makes a magnetic insulator's gap far too narrow, or closes it. In our test rev-vdW-DF2 gave NiCl₂ 1.0 eV, where HSE06 gave 4.2."], "values": {"volume_Å3_per_atom": 22.61, "density_g_per_cm3": 7.45, "formation_energy_eV_per_atom": -0.161, "band_gap_eV": 0.0, "magnetic_order": "ferromagnetic", "net_spin_moment_μB_per_formula_unit": 1.95, "largest_atomic_spin_moment_μB": 0.57}, "structure": {"cell": {"a": 9.161}, "sites": [["Ca", "2a", 0, 0, 0], ["Fe", "8c", 0.25, 0.25, 0.25], ["Sb", "24g", 0, 0.1615, 0.3341]], "relaxed_in": "rev-vdW-DF2", "starting_structure": "a calculated one from the Materials Project", "before_relaxation": {"space_group": "Im-3", "cell": {"a": 9.159}, "sites": [["Ca", "2a", 0, 0, 0], ["Fe", "8c", 0.25, 0.25, 0.25], ["Sb", "24g", 0, 0.1606, 0.3349]]}}, "notes_on_the_results": {"notes": ["Relaxed CaFe₄Sb₁₂: space group Im-3, 17 atoms in the primitive cell, 22.61 Å³ per atom, 7.45 g/cm³", "Neighbours: Ca has 12 Sb at 3.40 Å [distorted icosahedron]. Fe has 6 Sb at 2.55 Å [octahedron, angles 85 to 95°]. Sb has 2 Fe at 2.55 Å (128° apart), 2 Sb at 2.96 and 3.04 Å and 1 Ca at 3.40 Å. The shortest Ca–Fe distance is 3.97 Å.", "Formation energy: −0.161 eV per atom, from fcc Ca (space group Fm-3m), ferromagnetic bcc Fe (space group Im-3m) and rhombohedral Sb (space group R-3m).", "Magnetism: ferromagnetic, with a net moment of 1.95 μB per formula unit (μ₀M = 0.059 T). The moments within atomic spheres, whose radii are about 0.4 of each atom's shortest bond and so grow with it, are Ca −0.04, Fe 0.57 μB.", "This is the lowest state found from ten collinear starts. On the structure relaxed from parallel spins, rougher runs with fewer k-points give the states these energies in meV per Fe, by the share of Fe–Fe pairs that are opposed: parallel, 0; 1/3 at 4.58 Å and 2/3 at 6.48 Å, +7.9; all at 4.58 Å and none at 6.48 Å (0.7 μB on Fe), +13.8; 1/3 at 4.58 Å and half at 6.48 Å, +16.1. With each relaxed and with the full k-points, the best other state lies 8.7 meV per Fe higher. The list leaves out further states, from +17.4 up.", "Band gap (rev-vdW-DF2): none, so it is a metal. The density of states at the Fermi level, averaged over about 0.1 eV, is 0.83 per eV per atom. Its spin polarisation is 98%, in favour of the minority spin. It isn't a half-metal: the majority spin has a gap of 0.28 eV, but the Fermi level lies 0.21 eV below it."]}, "run_times": {"this_calculation": ["VASP, rev-vdW-DF2 single point, 15 runs: from 83 s (17 atoms, 4×4×4 k-mesh, light settings) to 44 min (34 atoms, 54 k-points, spin-polarised) on 32 vCPUs, summing to 3.5 h.", "The learned potential PET-OMat, finite-difference Hessian to precondition DFT's relaxation, 4 runs: from 9 s (17 atoms) to 11 s (34 atoms) on 4 vCPUs (AMD EPYC), summing to 39 s.", "VASP, rev-vdW-DF2 relaxation, 4 runs (spin-polarised): from 15 min (17 atoms, 4×4×4 k-mesh, 4 steps) to 3.8 h (34 atoms, 32 k-points, 6 steps) on 32 vCPUs, summing to 9.6 h.", "VASP, rev-vdW-DF2 single point with band energies (17 atoms, 108 k-points, bands at 34 k-points, spin-polarised): 13 min on 32 vCPUs (AMD EPYC).", "Together these used 424 vCPU-hours."]}}